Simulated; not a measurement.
{"formula": "TcHBrCl6", "space_group": "P1", "property": "magnetic ground state among collinear orders", "method": {"name": "r²SCAN+rVV10", "program": "dft", "known_error": "On insulators without a U in our tests, it told rightly whether a magnet has a net moment or is an antiferromagnet in 124 of 135, missed measured ordered moments by 0.4 μB on average, and gave an order to 9 of 22 that really have none. Its competing phases and elements may have used any of our builds. Put on one zero, their energies agreed within 0.13 meV per atom in nine of ten, but about one magnetic run in fifty ended in another state."}, "notes": ["The moments are spins alone, and a site's is that within a sphere whose radius is about 0.4 of its atom's shortest bond. That holds only a third to three quarters of a 4d or 5d ion's spin.", "A label such as Cl1 counts that element's sites, in the structure's order.", "Without a U, the gap in r²SCAN+rVV10 of a compound with moments on an open d shell can be several times too narrow."], "caution": "Some of these results are doubtful; see the notes after them.", "values": {"magnetic_order": "antiferromagnetic", "kind_of_order_is_decided_in_this_method": true, "net_moment_μB_per_formula_unit": 0.0, "site_moments_μB": {"Tc": [1.85, -1.85], "Cl1": [0.13, -0.13], "Cl2": [0.13, -0.13]}, "list_of_orders": [{"order": "the ground state's order (spins opposed in 2/3 of the Tc–Tc pairs at 6.15 Å and all at 7.19 Å)", "energy_meV_per_magnetic_atom": -14.2}, {"order": "spins opposed in none of the Tc–Tc pairs at 6.15 Å and all at 7.19 Å", "energy_meV_per_magnetic_atom": -7.7}, {"order": "spins opposed in 2/3 of the Tc–Tc pairs at 6.15 Å and none at 7.19 Å", "energy_meV_per_magnetic_atom": -7.2}, {"order": "parallel spins", "energy_meV_per_magnetic_atom": 0}]}, "structure": {"cell": {"a": 6.146, "b": 6.155, "c": 7.194, "alpha": 89.15, "beta": 86.91, "gamma": 59.92}, "sites": [["Tc", "1a", 0, 0, 0], ["H", "1a", 0.5011, 0.0166, 0.0292], ["Br", "1a", 0.8277, 0.3262, 0.504], ["Cl", "1a", 0.0105, 0.7125, 0.802], ["Cl", "1a", 0.2544, 0.7221, 0.2095], ["Cl", "1a", 0.3276, 0.015, 0.8346], ["Cl", "1a", 0.6339, 0.0211, 0.1794], ["Cl", "1a", 0.683, 0.338, 0.8213], ["Cl", "1a", 0.957, 0.3472, 0.1878]], "relaxed_in": "r²SCAN+rVV10", "starting_structure": "a calculated one from the Alexandria database"}, "ground_state": {"method": "r²SCAN+rVV10", "program": "dft", "energy_above_hull_meV_per_atom": 32}, "notes_on_the_results": {"notes": ["By their coarse meshes of k-points, the list's energies can be several meV off.", "The crystal's relaxation moved far from the starting structure.", "Spins are opposed in 2/3 of the Tc–Tc pairs at 6.15 Å and in all at 7.19 Å. The spins form alternating (111) layers, 4.4 Å apart. With its spins parallel, the net moment is 3.00 μB per formula unit, which counts the spin outside the spheres too.", "This is the lowest state found from 13 collinear starts. The list's distances and energies, per Tc, are from rougher runs with fewer k-points, on the structure relaxed from parallel spins. With the two compared states relaxed and with the full k-points, this state lies 14.4 meV per Tc below parallel spins. The list leaves out the state without moments, which lies at +1225."]}}